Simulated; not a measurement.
{"formula": "SrY2O4", "space_group": "Pnma", "property": "point defect", "of": {"defect": "interstitial H"}, "method": {"name": "DD-RSH-CAM supercell at one k-point, with the atoms relaxed from where r²SCAN left them after a search in PBEsol, and corrected for its size, with r²SCAN's changes of energy in a larger supercell of 168 atoms", "program": "VASP 6.6.1, with our DFT code for the band gap and the permittivities, and pydefect 0.10.1 for the correction", "known_error": "Hydrogen's levels were 0.13 eV from measured ones on average in eight semiconductors, though in wide gaps it came out deep where a shallow state is also seen; those tests had no larger supercell and no relaxation in the hybrid."}, "notes": ["Charges from +1 to −1 were calculated, in a supercell of 84 atoms whose images lie 10.1 Å apart. There, at one mean-value k-point, away from Γ, VASP relaxed 30 defect structures with PBEsol, and then, with r²SCAN, the best at each charge that the defect held. A relaxation stops, often at its first step in the second functional, once it is predicted to gain under 4 meV more in the first or 8 meV in the second, and that gain is counted. One that runs out of steps may have up to 50 meV left. The size correction (after Kumagai and Oba) uses a static permittivity of 17 to 22 by axis.", "Only its likeliest places were calculated, so a lower one may have been missed. Only the nearest neighbours are listed, so longer bonds may be left out.", "In our tests on nine oxides of Zn, Cd or main-group metals, DD-RSH-CAM's gap was always wider than the measured one, by 0.7 eV on average. So this gap may be too wide, and levels may lie nearer one edge or both than is given.", "The remaining notes are on the crystal's structure and ground state.", "The gap in r²SCAN is typically 20 to 30% too narrow, by our tests."], "structure": {"cell": {"a": 10.072, "b": 3.409, "c": 11.92}, "sites": [["Sr", "4c", 0.2472, 0.25, 0.1496], ["Y", "4c", 0.0769, 0.25, 0.3879], ["Y", "4c", 0.0771, 0.25, 0.8895], ["O", "4c", 0.075, 0.25, 0.5773], ["O", "4c", 0.2886, 0.25, 0.8249], ["O", "4c", 0.3742, 0.25, 0.5199], ["O", "4c", 0.4853, 0.25, 0.2839]], "relaxed_in": "r²SCAN", "starting_structure": "a measured one from the Crystallography Open Database"}, "values": {"host_band_gap_eV": 6.81, "stable_charges": [1, -1], "transition_levels": [{"charges": "+1/-1", "above_valence_band_eV": 4.64, "below_conduction_band_eV": 2.17}]}, "ground_state": {"method": "r²SCAN", "program": "our DFT code", "energy_above_hull_meV_per_atom": 0, "magnetic_order": "none"}, "notes_on_the_results": {"notes": ["VASP then relaxed the perfect cell and four of the defect's structures in DD-RSH-CAM, on the same lattice. The perfect cell's atoms moved by up to 0.06 Å, which gained 0.20 eV, and the defect's structures were given the same moves beforehand. The valence-band top is the perfect cell's highest level, moved by r²SCAN's step from its k-point to the true top. The gap of 6.81 eV is DD-RSH-CAM's by our DFT code on r²SCAN's structure, plus the 0.08 eV by which relaxing widened it at the cell's k-point. DD-RSH-CAM's share of exact exchange falls from 100% at short range to 26% at long range, which is the inverse of the crystal's electronic permittivity, and is half way between at 0.3 Å.", "With r²SCAN, VASP also relaxed the states that are stable or nearly so in a larger supercell, of 168 atoms whose images lie 14.4 Å apart, and corrected them likewise. That changed their energies by −0.03 eV at +1, 0.00 eV at 0 and −0.01 eV at −1. DD-RSH-CAM wasn't run in that cell, and its energies at those charges are given the same changes.", "As the Fermi level rises through the gap, the defect's charge goes from +1 to −1. (+1/−1) lies 4.64 eV above the valence-band top and 2.17 eV below the conduction-band bottom. It takes more than one electron at once (negative U), and there the charge 0 lies 1.44 eV higher.", "Counting from the valence-band top, the study from r²SCAN's energies, in HSE06's gap of 5.3 eV, has (+1/−1) at 3.50 eV. That puts (+1/−1) 1.81 eV below HSE06's conduction-band bottom.", "At a charge of +1, it has 1 O at 0.97 Å. At a charge of −1, it has 1 Sr at 2.19 Å, 5 O at 2.20 to 2.66 Å and 3 Y at 2.22 to 2.36 Å.", "The defect's own relaxation in DD-RSH-CAM gained 0.05 eV at +1, 0.02 eV at 0 and 0.02 eV at −1.", "From H₂ gas at 1000 K and 1 bar, whatever else that would form, H⁺ costs −3.00 eV with the Fermi level at the valence-band top."]}, "run_times": {"this_property": ["Our DFT code, r²SCAN DFPT permittivity and Born charges with their ground state (28 atoms, 24 k-points, further k-points of its own for the field's response): 60 s on 4 vCPUs (Intel Xeon Platinum 8488C).", "Our DFT code, RPA@r²SCAN dielectric matrix at one q-point with its ground state (28 atoms, 3 k-points, 1,708 empty bands, 150 eV screening cutoff): 45 s on 16 vCPUs (AMD EPYC).", "Our DFT code, DD-RSH-CAM single point (28 atoms, 12 k-points): 2.2 min on 16 vCPUs (AMD EPYC).", "Our DFT code, DD-RSH-CAM's screened stand-in single point with band energies (28 atoms, 12 k-points, bands at 5 k-points): 1.7 min on 16 vCPUs (AMD EPYC 9R45).", "Our DFT code, r²SCAN single point (28 atoms, 24 k-points): 5 s on 16 vCPUs (AMD EPYC).", "Our DFT code, HSE06 single point with band energies (28 atoms, 12 k-points, bands at 5 k-points): 2.6 min on 16 vCPUs (AMD EPYC).", "Our DFT code, r²SCAN single point with band energies (28 atoms, 48 k-points, bands at 4 k-points): 25 s on 4 vCPUs (Intel Xeon 6975P-C).", "Our DFT code, r²SCAN DFPT Γ-point phonons, permittivity and Born charges with their ground state (28 atoms, 24 k-points, further k-points of its own for the field's response): 80 s on 16 vCPUs (AMD EPYC).", "pydefect, finite-size charge corrections, 38 runs: 2 to 4 s each on 4 vCPUs, summing to 1.9 min.", "Its runs, timed or not, include those on the perfect crystal, and the semilocal search for the defect's structures."]}}